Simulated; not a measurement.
{"formula": "C8H4F6N4Zn", "space_group": "P6_4", "property": "effective masses", "method": {"name": "r²SCAN+rVV10 without spin–orbit coupling or phonons, as the bare bands' conductivity masses, averaged over each edge's carriers at 300 K", "program": "The DFT code and BoltzTraP2 26.3.1"}, "notes": ["A carrier's mass is the harmonic mean over directions.", "The distance to the next band is the least at one k-point, among the states within 0.1 eV of the edge.", "A density-of-states mass gives the effective density of states at 300 K, and can lie under the conductivity mass where a band isn't parabolic.", "Values are capped at 50 mₑ. A heavier mass is only rough, and the interpolation's noise can make it far too light.", "The remaining notes are on the crystal's structure and ground state.", "The gap in r²SCAN+rVV10 is typically 20 to 30% too narrow, by our tests."], "caution": "Some of these results are doubtful; see the notes after them.", "structure": {"cell": {"a": 8.375, "c": 13.057}, "sites": [["Zn", "3b", 0.5, 0.5, 0.0009], ["C", "6c", 0.0375, 0.2491, 0.8147], ["C", "6c", 0.1115, 0.8583, 0.5633], ["C", "6c", 0.2413, 0.7226, 0.4908], ["C", "6c", 0.2903, 0.579, 0.465], ["N", "6c", 0.125, 0.4187, 0.7683], ["N", "6c", 0.1314, 0.7063, 0.5691], ["H", "6c", 0.0262, 0.8796, 0.6169], ["H", "6c", 0.0933, 0.8611, 0.7882], ["F", "6c", 0.17, 0.4513, 0.399], ["F", "6c", 0.1958, 0.5427, 0.0872], ["F", "6c", 0.1945, 0.7065, 0.2158]], "relaxed_in": "r²SCAN+rVV10", "starting_structure": "a measured one from the Crystallography Open Database"}, "values": {"electron_mass_mₑ": 13, "electron_masses_by_direction_mₑ": {"in the ab plane": 10, "along c": 28}, "electron_density_of_states_mass_mₑ": 7.8, "effective_density_of_conduction_states_at_300_K_per_cm3": 5.5e+20, "conduction_bottom_at": "Γ", "distance_to_the_next_conduction_band_eV": 0.0, "hole_mass_mₑ": 18, "hole_masses_by_direction_mₑ": {"in the ab plane": 12, "along c": "over 50"}, "hole_density_of_states_mass_mₑ": 15, "effective_density_of_valence_states_at_300_K_per_cm3": 1.5e+21, "valence_top_at": "L", "distance_to_the_next_valence_band_eV": 0.0}, "ground_state": {"method": "r²SCAN+rVV10", "program": "dft", "energy_above_hull_meV_per_atom": 264, "magnetic_order": "none"}, "notes_on_the_results": {"notes": ["Holes, whose edge lies at L: 12.0 mₑ in the ab plane and 3400 along c, with a harmonic mean of 17.9. Their density-of-states mass, with all bands and valleys, is 15.5 mₑ. At the edge's own wavevector, the next band lies 0.06 eV lower. Among the states within 0.1 eV of the edge, that vertical distance falls to zero.", "A check of the slopes at some points suggests that the interpolation makes the holes about 13% too heavy.", "The remaining notes are on the crystal's structure and ground state.", "Its volume ends 8% smaller than in the measured structure from which it began."], "on_the_method": {"known_error": "We have no test on bands as narrow as its electrons' and holes', whose masses depend strongly on the functional, and whose real carriers often hop as small polarons."}}, "run_times": {"this_property": ["r²SCAN+rVV10 single point with band energies, 4 runs (69 atoms, 18 k-points): from 20 s (bands at 15 k-points) to 3.4 min (bands at 320 k-points) on 16 vCPUs (AMD EPYC), summing to 7.3 min.", "BoltzTraP2, band interpolation and Boltzmann transport (69 atoms, 12 bands, 25 irreducible k-points): 4 s on 4 vCPUs (AMD EPYC).", "Together these used 2.0 vCPU-hours."]}}